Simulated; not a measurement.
{"material": "amorphous SiO₂/largely crystalline HfO₂ with an oxide layer of 75% Ba and 25% Ca", "family": "dipole layers between amorphous silica and largely crystalline hafnia", "design": {"dopant": "Ca", "codopant": "Ba", "share": 75}, "added_cations_1e14_per_cm2": {"Ba": 5.44, "Ca": 1.81}, "method": "Learned potentials made this structure. NEP89 quenched the two films, and PET-MAD relaxed them, and then, with every mass set to 25 u, melted the middle of the stack at 5000 K, held it at 3200 K for 4.5 ps, cooled it to 1400 K in 9 ps and then to 100 K, and relaxed it. r²SCAN at 500 eV (PAW, Γ point, dipole correction) then relaxed it for up to 12 steps, towards 0.12 eV/Å. Atoms tagged 0 stayed where the potentials put them, and those tagged 2 moved as one body. The undoped stacks' and crystalline oxides' values were calculated beforehand in the DFT code, with the same PAW files. A threshold shift is the vacuum step of a blank, which is the same stack with a layer of HfO₂, less this stack's.", "check_against_measurements": "This method missed its check: for six elements, differences between mean shifts were 0.32 V off, where 0.25 was allowed and predicting no change gives 0.44. That supports a large change's direction, and not its size. The other quantities are unchecked. No measured shift was compared for Ba. No measured shift was compared for Ca.", "limits": "There is no silicon channel, gate metal or fixed charge, and the layer was put at the interface by hand. The potentials have no explicit long-range electrostatics. PET-MAD's energies favour large dipoles more than r²SCAN's do, so it probably exaggerates differences between layers. The slab's free faces can set its gap. The melt's height is fixed by an assumed volume for each oxide, which the added thickness mostly repeats.", "note": "This is one small glass. Its step scatters from glass to glass by 0.6 to 1.2 V, depending on the layer, so only the mean of many is a prediction. A state's shares are as the DFT code divides it among the atoms, and another division would give other shares.", "zero_of_the_shifts": "The blank only adds HfO₂ to HfO₂, which should shift nothing, yet its vacuum step lies 0.26 ± 0.05 V from that of the stack with no layer, for an unknown cause. So the zero of these shifts is unsure by about that much, and those from the blank were mostly more negative than the measured ones.", "threshold_shift_of_all_cells_V": {"mean": -1.33, "standard_error": 0.085, "cells": 128, "mean_from_the_stack_with_no_layer": -1.065}, "r2SCAN": {"vacuum_step_hafnia_less_silica_eV": 0.12, "slab_gap_eV": 4.368, "highest_filled_state_shares": {"O": 0.94, "Si": 0.02, "Hf": 0.02, "Ba": 0.01, "Ca": 0.0}, "lowest_empty_state_shares": {"O": 0.48, "Si": 0.05, "Hf": 0.38, "Ba": 0.07, "Ca": 0.03}, "threshold_shift_V": -1.897, "largest_force_left_eV_per_angstrom": 0.088, "dopants": {"Ba": {"effective_coordination_number": 6.24, "oxygen_bond_angstrom": 2.724, "share_of_its_oxygens_on_Si": 0.56, "share_of_its_oxygens_on_Hf": 0.7}, "Ca": {"effective_coordination_number": 4.39, "oxygen_bond_angstrom": 2.296, "share_of_its_oxygens_on_Si": 1.0, "share_of_its_oxygens_on_Hf": 0.0}}, "Si_O_Si_bridges": 39, "oxygens_on_one_Si": 18, "O_O_bonds": 0}, "structure_from_the_learned_potentials": {"cell_angstrom": [10.5, 10.5, 30.0], "elements": "O O Si O Si Si Si O O O O Si O O O O O O O Si O Si O Si O Si Si O O Si O Si O O O O O Si O O Si O Si Si O O Si O O O O Si Si O O O Si O Si O O O O O O O O Si O Si Si O O O O O Hf O O Hf Hf Hf O O Hf O O O O O Hf O O Hf Hf Hf Hf O O O O O Hf O Hf O O O Hf O O O O O O O Hf Hf Hf Hf Hf O Hf Hf O O O O O O Hf O O Hf O O O Hf O O Hf O O O O O O Ba O O Ba O O Ca Ba Ca Ba O Ba Ba", "tags": "1010111001001001011010101001001001000011101110100000010011100111011000101121211111112112222112121211112112212112222211111121211111112111122111111111111111111111", "positions_angstrom": [[3.417, 1.196, 10.099], [4.858, 1.587, 7.816], [4.934, 6.771, 9.725], [4.294, 5.002, 6.894], [0.714, 3.838, 11.762], [1.395, 0.744, 12.792], [4.416, 7.455, 14.111], [9.667, 4.363, 6.299], [8.791, 8.791, 8.442], [2.638, 0.657, 13.812], [9.619, 6.216, 7.962], [8.195, 3.984, 6.92], [4.305, 5.722, 10.777], [8.882, 0.385, 5.348], [7.023, 5.058, 6.564], [1.111, 2.296, 12.15], [2.601, 3.229, 6.083], [8.019, 0.665, 18.123], [7.698, 2.957, 11.036], [2.325, 1.642, 6.184], [3.398, 8.528, 14.858], [7.65, 1.052, 6.193], [2.381, 7.41, 11.373], [9.894, 7.629, 8.699], [9.594, 7.034, 12.732], [5.708, 5.776, 7.151], [1.197, 8.036, 6.423], [9.562, 5.826, 14.982], [0.794, 8.129, 8.02], [0.125, 5.529, 6.868], [5.316, 8.172, 10.457], [8.999, 10.402, 8.448], [2.305, 1.253, 7.787], [7.611, 7.881, 11.458], [0.942, 1.291, 5.441], [7.701, 0.554, 7.745], [5.988, 5.991, 8.739], [3.509, 1.893, 8.694], [7.834, 0.626, 15.256], [0.637, 7.928, 14.693], [3.027, 6.061, 11.825], [0.524, 9.231, 5.57], [9.7, 7.339, 14.299], [6.235, 8.676, 11.743], [10.18, 4.453, 12.795], [8.339, 3.732, 8.516], [8.886, 6.91, 11.309], [3.242, 3.494, 8.703], [4.696, 9.592, 7.26], [5.389, 7.23, 6.49], [7.774, 2.646, 6.141], [4.857, 0.524, 6.558], [4.173, 8.086, 7.167], [8.431, 5.478, 10.696], [3.883, 7.493, 8.661], [3.593, 0.827, 5.575], [8.598, 3.922, 10.169], [5.415, 8.125, 13.029], [9.988, 4.297, 14.408], [1.544, 5.079, 7.528], [6.196, 0.616, 5.66], [10.316, 3.625, 10.365], [3.651, 6.184, 13.358], [10.016, 7.458, 10.275], [0.556, 6.672, 5.802], [9.311, 0.475, 9.89], [2.083, 4.704, 11.691], [10.387, 0.167, 5.928], [2.803, 8.039, 6.307], [2.924, 4.26, 7.298], [6.276, 0.896, 15.663], [10.269, 0.291, 7.538], [5.086, 2.652, 21.393], [8.585, 0.804, 21.821], [6.142, 4.388, 22.829], [5.13, 6.133, 21.21], [1.867, 6.134, 23.806], [3.111, 7.423, 19.978], [6.367, 10.248, 11.762], [1.369, 6.406, 20.431], [6.622, 2.742, 18.459], [4.097, 8.115, 16.898], [10.29, 9.987, 16.323], [8.453, 7.857, 21.882], [9.552, 0.886, 23.583], [5.575, 1.196, 19.222], [2.064, 8.599, 17.085], [6.14, 0.887, 22.836], [8.338, 2.635, 23.93], [3.197, 7.886, 23.767], [7.03, 6.14, 22.21], [0.653, 4.501, 20.655], [5.639, 4.463, 18.434], [1.867, 9.631, 23.809], [4.048, 7.968, 21.877], [7.031, 2.637, 22.211], [1.517, 9.722, 15.248], [8.336, 6.13, 23.926], [10.266, 2.43, 19.58], [7.791, 6.06, 20.192], [3.494, 6.286, 17.446], [10.154, 6.083, 18.994], [9.554, 4.386, 23.57], [6.076, 9.972, 16.631], [9.114, 0.769, 19.815], [3.193, 0.884, 23.756], [0.116, 2.628, 22.867], [0.157, 10.234, 19.194], [7.03, 9.638, 22.214], [8.55, 4.367, 21.854], [2.656, 6.167, 22.027], [8.336, 9.632, 23.936], [0.115, 6.133, 22.87], [0.114, 9.632, 22.879], [6.14, 7.888, 22.837], [0.827, 4.381, 24.643], [4.136, 4.335, 21.971], [3.968, 0.898, 21.753], [8.439, 9.544, 16.436], [9.206, 4.32, 19.858], [4.547, 5.991, 19.12], [8.372, 3.862, 18.05], [9.552, 7.886, 23.579], [8.951, 7.69, 19.804], [3.195, 4.388, 23.755], [7.66, 9.528, 20.172], [2.07, 0.692, 16.718], [0.256, 7.928, 20.652], [4.034, 9.638, 18.325], [2.722, 1.104, 19.891], [6.022, 9.883, 18.806], [5.158, 9.612, 21.064], [0.827, 0.886, 24.652], [1.831, 3.011, 19.782], [0.218, 0.265, 13.809], [7.706, 2.644, 20.248], [1.836, 3.434, 17.912], [1.866, 2.633, 23.804], [0.826, 7.88, 24.651], [5.588, 7.614, 18.357], [2.066, 10.217, 18.439], [3.265, 4.567, 20.054], [2.785, 9.619, 21.976], [2.654, 2.683, 21.928], [8.813, 3.3, 14.739], [6.064, 2.21, 16.615], [5.236, 6.99, 15.428], [7.314, 5.931, 16.668], [0.898, 3.944, 15.12], [5.351, 1.2, 14.407], [5.073, 1.894, 12.025], [1.413, 10.408, 11.424], [8.463, 8.147, 14.966], [2.942, 9.206, 10.43], [10.054, 2.149, 16.678], [0.756, 1.389, 9.84], [3.326, 2.738, 15.843], [8.346, 8.178, 17.916], [1.104, 6.01, 16.768], [8.506, 1.087, 12.681]]}, "structure_after_r2SCAN": {"cell_angstrom": [10.5, 10.5, 30.0], "elements": "O O Si O Si Si Si O O O O Si O O O O O O O Si O Si O Si O Si Si O O Si O Si O O O O O Si O O Si O Si Si O O Si O O O O Si Si O O O Si O Si O O O O O O O O Si O Si Si O O O O O Hf O O Hf Hf Hf O O Hf O O O O O Hf O O Hf Hf Hf Hf O O O O O Hf O Hf O O O Hf O O O O O O O Hf Hf Hf Hf Hf O Hf Hf O O O O O O Hf O O Hf O O O Hf O O Hf O O O O O O Ba O O Ba O O Ca Ba Ca Ba O Ba Ba", "tags": "1010111001001001011010101001001001000011101110100000010011100111011000101121211111112112222112121211112112212112222211111121211111112111122111111111111111111111", "positions_angstrom": [[3.436, 1.186, 10.097], [4.858, 1.587, 7.816], [4.924, 6.736, 9.713], [4.294, 5.002, 6.894], [0.775, 3.701, 11.699], [1.467, 0.6, 12.751], [4.511, 7.254, 14.052], [9.667, 4.363, 6.299], [8.791, 8.791, 8.442], [2.769, 0.481, 13.675], [9.619, 6.216, 7.962], [8.195, 3.984, 6.92], [4.318, 5.633, 10.706], [8.882, 0.385, 5.348], [7.023, 5.058, 6.564], [1.134, 2.154, 12.109], [2.601, 3.229, 6.083], [8.17, 0.359, 18.022], [7.744, 2.866, 11.026], [2.325, 1.642, 6.184], [3.473, 8.296, 14.793], [7.65, 1.052, 6.193], [2.409, 7.289, 11.372], [9.894, 7.629, 8.699], [9.615, 6.878, 12.714], [5.708, 5.776, 7.151], [1.197, 8.036, 6.423], [9.622, 5.538, 14.941], [0.794, 8.129, 8.02], [0.125, 5.529, 6.868], [5.327, 8.113, 10.459], [8.999, 10.402, 8.448], [2.305, 1.253, 7.787], [7.644, 7.772, 11.41], [0.942, 1.291, 5.441], [7.701, 0.554, 7.745], [5.988, 5.991, 8.739], [3.509, 1.893, 8.694], [7.928, 0.319, 15.182], [0.706, 7.642, 14.656], [3.061, 5.926, 11.774], [0.524, 9.231, 5.57], [9.754, 7.069, 14.293], [6.289, 8.58, 11.724], [10.269, 4.346, 12.732], [8.339, 3.732, 8.516], [8.926, 6.813, 11.289], [3.242, 3.494, 8.703], [4.696, 9.592, 7.26], [5.389, 7.23, 6.49], [7.774, 2.646, 6.141], [4.857, 0.524, 6.558], [4.173, 8.086, 7.167], [8.496, 5.386, 10.671], [3.883, 7.493, 8.661], [3.593, 0.827, 5.575], [8.642, 3.834, 10.159], [5.492, 7.984, 12.999], [10.074, 4.043, 14.319], [1.544, 5.079, 7.528], [6.196, 0.616, 5.66], [10.358, 3.509, 10.312], [3.742, 5.998, 13.281], [10.031, 7.427, 10.268], [0.556, 6.672, 5.802], [9.32, 0.455, 9.89], [2.15, 4.552, 11.61], [10.387, 0.167, 5.928], [2.803, 8.039, 6.307], [2.924, 4.26, 7.298], [6.367, 0.572, 15.587], [10.269, 0.291, 7.538], [5.222, 2.306, 21.304], [8.712, 0.473, 21.734], [6.275, 4.04, 22.739], [5.268, 5.784, 21.114], [2.0, 5.787, 23.716], [3.226, 7.075, 19.894], [6.418, 10.147, 11.719], [1.494, 6.046, 20.366], [6.752, 2.414, 18.371], [4.184, 7.797, 16.846], [10.386, 9.69, 16.254], [8.579, 7.515, 21.795], [9.685, 0.538, 23.494], [5.722, 0.857, 19.146], [2.151, 8.279, 17.015], [6.273, 0.54, 22.746], [8.471, 2.288, 23.84], [3.33, 7.538, 23.677], [7.163, 5.792, 22.121], [0.762, 4.149, 20.586], [5.764, 4.132, 18.35], [2.0, 9.284, 23.72], [4.179, 7.618, 21.797], [7.164, 2.289, 22.121], [1.6, 9.441, 15.184], [8.469, 5.782, 23.836], [10.396, 2.089, 19.482], [7.925, 5.724, 20.099], [3.61, 5.946, 17.357], [10.274, 5.753, 18.912], [9.687, 4.038, 23.481], [6.163, 9.667, 16.564], [9.234, 0.439, 19.73], [3.326, 0.536, 23.667], [0.249, 2.28, 22.778], [0.258, 9.872, 19.138], [7.164, 9.29, 22.124], [8.676, 4.021, 21.767], [2.806, 5.816, 21.947], [8.469, 9.284, 23.847], [0.248, 5.786, 22.78], [0.247, 9.284, 22.789], [6.273, 7.54, 22.748], [0.96, 4.033, 24.554], [4.27, 3.989, 21.891], [4.102, 0.557, 21.674], [8.535, 9.277, 16.424], [9.329, 3.983, 19.773], [4.65, 5.642, 19.042], [8.496, 3.531, 17.949], [9.686, 7.538, 23.49], [9.094, 7.365, 19.741], [3.328, 4.04, 23.666], [7.795, 9.2, 20.098], [2.175, 0.371, 16.644], [0.4, 7.578, 20.594], [4.126, 9.309, 18.271], [2.822, 0.767, 19.798], [6.114, 9.529, 18.764], [5.293, 9.262, 20.959], [0.96, 0.538, 24.563], [1.94, 2.668, 19.706], [0.336, 0.095, 13.806], [7.84, 2.313, 20.155], [1.94, 3.11, 17.836], [1.999, 2.285, 23.714], [0.959, 7.532, 24.561], [5.68, 7.284, 18.285], [2.168, 9.885, 18.373], [3.379, 4.224, 19.968], [2.923, 9.275, 21.89], [2.792, 2.333, 21.838], [8.932, 2.978, 14.546], [6.154, 1.885, 16.542], [5.335, 6.754, 15.346], [7.409, 5.692, 16.682], [0.982, 3.675, 15.02], [5.453, 0.906, 14.329], [5.218, 1.823, 12.007], [1.407, 10.28, 11.369], [8.523, 7.849, 14.978], [3.046, 9.133, 10.549], [10.18, 1.859, 16.578], [0.801, 1.268, 9.821], [3.446, 2.41, 15.792], [8.444, 7.884, 17.872], [1.205, 5.696, 16.706], [8.606, 0.923, 12.67]]}, "run_times": ["melt and quench of 2 cells with the learned potential PET-MAD, 64 runs (160 atoms): 2,040 to 4,809 s each on 4 vCPUs (AMD EPYC, Intel Xeon).", "r²SCAN relaxation, 128 runs (160 atoms): 93 to 1,182 s each on 16 vCPUs (AMD EPYC, Intel Xeon).", "HSE06 single point, 4 runs (160 atoms): 399 to 710 s each on 16 vCPUs (AMD EPYC, Intel Xeon)."]}